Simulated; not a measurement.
{"formula": "Na2PdS2", "space_group": "Cmc2_1", "property": "lattice thermal conductivity", "of": {"temperature_K": 300}, "method": {"name": "the phonons' Boltzmann equation with three-phonon, four-phonon and isotope scattering, and wave-like tunnelling between branches, on forces from r²SCAN", "program": "The DFT code, phono3py 4.13 and FourPhonon 1.3, with our own scripts for the force constants", "known_error": "In our test of r²SCAN near 300 K on 44 crystals that are bonded in three dimensions, it lay typically 13% above single crystals' measured values and 50% above polycrystals', and one in ten was off by a factor of 2."}, "notes": ["The crystal is taken as perfectly ordered, and any mixing of its elements on one kind of site, as in a solid solution, would usually lower the conductivity, and greatly if their masses differ widely.", "The conductivity is a mean over directions, for the perfect lattice as it is at 0 K, whether or not that survives to this temperature.", "The force constants were fitted to the forces in 142 randomly displaced supercells, with Born charges found by perturbation theory with r²SCAN.", "The strongest bonds set the cubic forces' share, which says little of a loosely held atom.", "The carriers' medians are weighted by the heat that each mode carries, and that of the free path needn't be the product of the other two. These medians follow whichever modes still carry the heat, so more scattering can raise them.", "The carriers' speed along a direction is only its part that way, and the figures that name no direction are of the mean.", "Branches are counted from the lowest at each wavevector.", "The phonons' mesh has 850 wavevectors, and a listed mode's share of the heat is that of all its equivalent wavevectors together. The modes nearest Γ also stand for the longer waves that the mesh misses, so their shares, and those of the lowest frequencies, depend on the mesh. The four-phonon rates are sampled at random, so the lifetime and share of a mode that is scattered mostly that way can be far off.", "Tunnelling between branches is in the conductivity, and is left out of the shares of the heat and of the medians.", "An element's sites are numbered in the order in which the structure lists them.", "Wavevectors q are in the reciprocal axes of the conventional cell.", "The remaining notes are on the crystal's structure and ground state.", "The gap in r²SCAN is typically 20 to 30% too narrow, by our tests."], "values": {"conductivity_W_per_m_K": 2.5, "conductivity_by_axis_W_per_m_K": {"a": 5.4, "b": 1.2, "c": 1.1}, "isotopically_pure_conductivity_W_per_m_K": 2.6, "conductivity_in_100_nm_grains_W_per_m_K": 2.1, "conductivity_by_axis_within_one_100_nm_grain_W_per_m_K": {"a": 4.7, "b": 0.92, "c": 0.85}, "frequency_below_which_heat_is_carried_in_100_nm_grains_cm-1": {"50%": 73, "90%": 142}, "percent_of_heat_by_the_lowest_three_branches_in_100_nm_grains": 49, "lattice_thermal_diffusivity_mm2_per_s": 1.3, "isochoric_heat_capacity_MJ_per_m3_K": 1.93, "heat_carriers": {"median_free_path_nm": 9.7, "median_speed_km_per_s": 2.4, "median_lifetime_ps": 3.7, "percent_of_heat_capacity_that_carries_half_the_heat": 2.7}, "heat_carriers_along_the_best_direction": {"median_speed_km_per_s": 2.2, "median_lifetime_ps": 3.1, "percent_of_heat_capacity_that_carries_half_the_heat": 2.9}, "heat_carriers_along_the_worst_direction": {"median_speed_km_per_s": 1.5, "median_lifetime_ps": 6.4, "percent_of_heat_capacity_that_carries_half_the_heat": 0.37}, "frequency_below_which_heat_is_carried_cm-1": {"50%": 67, "90%": 133}, "percent_of_heat_by_frequency_cm-1": {"0 to 20": 7, "20 to 40": 23, "40 to 60": 12, "60 to 80": 20, "80 to 100": 16, "100 to 120": 7, "120 to 140": 6, "140 to 160": 2, "160 to 180": 2, "over 180": 4}, "percent_of_heat_by_branch": {"1": 14, "2": 21, "3": 20, "4": 12, "5": 10, "6": 5, "7 to 30": 18}, "modes_that_carry_the_most_heat": [{"branch": 3, "at": "q = (1/17, 0, 0)", "equivalent_wavevectors": 2, "frequency_cm-1": 33, "speed_km_per_s": 5.8, "lifetime_ps": 34, "percent_of_heat": 4.1}, {"branch": 2, "at": "q = (1/17, 1/5, 1/5)", "equivalent_wavevectors": 8, "frequency_cm-1": 30, "speed_km_per_s": 2.9, "lifetime_ps": 22, "percent_of_heat": 2.3}, {"branch": 2, "at": "q = (0, 0, 1/5)", "equivalent_wavevectors": 2, "frequency_cm-1": 15, "speed_km_per_s": 2.4, "lifetime_ps": 65, "percent_of_heat": 1.6}, {"branch": 3, "at": "q = (1/17, 1/5, 0)", "equivalent_wavevectors": 4, "frequency_cm-1": 38, "speed_km_per_s": 4.9, "lifetime_ps": 9.3, "percent_of_heat": 1.6}, {"branch": 2, "at": "q = (0, 1/5, 0)", "equivalent_wavevectors": 2, "frequency_cm-1": 16, "speed_km_per_s": 2.3, "lifetime_ps": 61, "percent_of_heat": 1.5}, {"branch": 3, "at": "q = (1/17, 0, 1/5)", "equivalent_wavevectors": 4, "frequency_cm-1": 36, "speed_km_per_s": 5.1, "lifetime_ps": 8.2, "percent_of_heat": 1.4}, {"branch": 5, "at": "q = (2/17, 1/5, 1/5)", "equivalent_wavevectors": 8, "frequency_cm-1": 69, "speed_km_per_s": 4.7, "lifetime_ps": 6.1, "percent_of_heat": 1.4}, {"branch": 5, "at": "q = (2/17, 0, 1/5)", "equivalent_wavevectors": 4, "frequency_cm-1": 66, "speed_km_per_s": 5.2, "lifetime_ps": 8.5, "percent_of_heat": 1.2}], "heat_capacity_weighted_anharmonic_linewidth_percent_of_frequency": 3.4, "cubic_forces_at_classical_thermal_displacements_percent_of_harmonic": 22, "four_phonon_percent_of_heat_carrying_phonons_scattering": 16, "tunnelling_percent_of_conductivity": 8}, "structure": {"cell": {"a": 3.552, "b": 10.323, "c": 10.87}, "sites": [["Na", "4a", 0, 0.068, 0], ["Na", "4a", 0, 0.3268, 0.2103], ["Pd", "4a", 0, 0.366, 0.8742], ["S", "4a", 0, 0.046, 0.2574], ["S", "4a", 0, 0.2202, 0.4932]], "relaxed_in": "r²SCAN", "starting_structure": "a calculated one from the Materials Project"}, "ground_state": {"method": "r²SCAN", "program": "dft", "energy_above_hull_meV_per_atom": 0, "magnetic_order": "none"}, "notes_on_the_results": {"notes": ["The conductivity would be 25% higher without four-phonon scattering, and 4% lower in the relaxation-time approximation.", "Our own correction for the longest sound waves, which phono3py's mesh samples poorly, gives 8% of the conductivity.", "The grains' walls are taken to scatter every phonon. The conductivity in grains includes 0.20 W/(m K) of tunnelling, which was calculated again with the walls' scattering added to the modes' widths. The values by axis within one grain include tunnelling.", "Tunnelling isn't calculated again for the mean values without four-phonon scattering and with one isotope of each element, but is held at 0.19 W/(m K).", "By the fitted force constants, the lowest optical mode at Γ is 35 cm⁻¹, moving the atoms mostly along a, with 54% of its kinetic energy on Pd, 31% on S (16% on S1 and 15% on S2) and 15% on Na (12% on Na1); and the lowest mode of the waves that double the cell, at q = (0, 0, 1/2), is 24 cm⁻¹, moving the atoms mostly along a, with 51% of its kinetic energy on Pd, 30% on S (15% on S1 and 15% on S2) and 19% on Na (11% on Na1). Under 40 cm⁻¹ the fit can be off by tens of cm⁻¹, and can hide a weak instability. A mode can be low because its atoms are heavy, so these shares needn't show which atom is held most loosely.", "A separate calculation of its harmonic spectrum, by frozen waves, found no imaginary mode at its own wavevectors.", "The remaining notes are on the crystal's structure and ground state.", "An estimate puts this formula's other structure higher. It rests on a stored DFT result in the DFT code's r²SCAN+rVV10, shifted by a fit to the scale of the DFT code's r²SCAN. Only the shift depends on a structure that a learned potential relaxed."]}, "run_times": {"this_property": ["Drawing of randomly displaced supercells: 1 s on 4 vCPUs (AMD EPYC).", "r²SCAN single point, 120 runs: from 7 s (50 atoms, 6 k-points) to 27 s (50 atoms, 30 k-points) on 16 vCPUs, summing to 22 min.", "r²SCAN single point, 26 runs (30 atoms): from 14 s to 20 s (both of those: 12 k-points) on 4 vCPUs (AMD EPYC), summing to 7.6 min.", "r²SCAN DFPT permittivity and Born charges with their ground state (10 atoms, 80 k-points, further k-points of its own for the field's response): 28 s on 16 vCPUs (AMD EPYC).", "phono3py and FourPhonon, phonon Boltzmann transport with three-phonon scattering and randomly sampled four-phonon processes, after a fit of force constants to given forces (10 atoms, 850 three-phonon q-points): 3.1 min on 16 vCPUs (AMD EPYC).", "Together these used 7.2 vCPU-hours."]}}